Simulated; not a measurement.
{"formula": "AcNiRuO6", "space_group": "P312", "property": "magnetic ground state among collinear orders", "method": {"name": "r²SCAN+U (U = 2.4 eV on Ni)", "program": "dft", "known_error": "On oxides and halides with a U in our tests, it told rightly whether a magnet has a net moment or is an antiferromagnet in 158 of 184, missed measured ordered moments by 0.3 μB on average, and gave an order to 10 of 11 that really have none."}, "notes": ["The moments are spins alone, and a site's is that within a sphere whose radius is about 0.4 of its atom's shortest bond. That holds only a third to three quarters of a 4d or 5d ion's spin.", "The values with spin–orbit coupling rest on a further run, with no atom moved and the spins started along c. All the others leave it out.", "The magnetic orders were compared without spin–orbit coupling, which is strong on Ru, and can change which is lowest."], "caution": "Some of these results are doubtful; see the notes after them.", "structure": {"cell": {"a": 5.047, "c": 5.38}, "sites": [["Ni", "1a", 0, 0, 0], ["Ac", "1d", "1/3", "2/3", 0.5], ["Ru", "1e", "2/3", "1/3", 0], ["O", "6l", 0.3227, 0.0378, 0.8028]], "relaxed_in": "r²SCAN+U (U = 2.4 eV on Ni)", "starting_structure": "a calculated one from the Alexandria database"}, "values": {"magnetic_order": "antiferromagnetic", "kind_of_order_is_decided_in_this_method": true, "net_moment_μB_per_formula_unit": 0.0, "site_moments_μB": {"Ni": [0.03, -0.03], "Ru": [1.51, -1.51], "O": [0.13, -0.13]}, "with_spin_orbit": {"sizes_of_spin_moments_μB": {"Ru": 1.5}}, "without_it_on_the_same_k_points": {"sizes_of_spin_moments_μB": {"Ru": 1.51}}, "list_of_orders": [{"order": "the ground state's order (spins opposed in none of the Ru–Ru pairs at 5.05 Å and all at 5.38 Å)", "energy_meV_per_magnetic_atom": -9.0}, {"order": "parallel spins", "energy_meV_per_magnetic_atom": 0}, {"order": "spins opposed in 2/3 of the Ru–Ru pairs at 5.05 Å and none at 5.38 Å", "energy_meV_per_magnetic_atom": 2.4}, {"order": "spins opposed in 2/3 of the Ru–Ru pairs at 5.05 Å and all at 5.38 Å", "energy_meV_per_magnetic_atom": 4.0}]}, "ground_state": {"method": "r²SCAN+U", "program": "dft", "energy_above_hull_meV_per_atom": 23}, "notes_on_the_results": {"notes": ["By their coarse meshes of k-points, the list's energies can be several meV off.", "Spins are parallel out to 5.05 Å, and opposed in all of the Ru–Ru pairs at 5.38 Å and in all at 7.38 Å. The spins form alternating (001) layers, 5.4 Å apart.", "This is the lowest state found from six collinear starts. The list's distances and energies, per Ru, are from rougher runs with fewer k-points, on the structure relaxed from parallel spins. With the full k-points, and relaxed only where that promised a gain, this state lies 8.9 meV per Ru below parallel spins. Relaxing this order promised next to no gain, so its structure is the one to which the parallel start relaxed. The list leaves out further states, from +4.9 up.", "The crystal has moments on Ru, which has no U, and in our tests on such compounds the gap in r²SCAN+U was typically a third of HSE06's."]}}